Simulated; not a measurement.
{"formula": "Mn2Pd4Au3", "space_group": "C2/m", "property": "plasma frequency and Fermi velocity", "method": {"name": "r²SCAN", "program": "The DFT code and BoltzTraP2 26.3.1", "known_error": "In our tests on 28 metals, its plasma frequencies missed the measured ones by 13% in the median and were mostly too high, most of all in the magnets Fe and FeSn, at 1.7 and 2.6 times the measured."}, "notes": ["BoltzTraP2 interpolated the bands from 1437 irreducible k-points. The sums over the Fermi surface are at 300 K, without spin–orbit coupling. The plasma frequency is Drude's, unscreened. All electrons are taken to have one mean free path λ, which isn't calculated. Correlations that make electrons heavier are left out.", "These are the figures of the magnetic order that is given, and can change much with that order.", "The remaining notes are on the crystal's structure and ground state.", "r²SCAN can give a metal moments that are too large, or that the real one lacks, and can choose the wrong order."], "values": {"plasma_frequency_eV": 3.75, "rms_fermi_velocity_1e5_m_per_s": 5.71, "resistivity_times_mean_free_path_1e-16_ohm_m2": 21.9, "lowest_plasma_frequency_eV": 2.98, "highest_plasma_frequency_eV": 4.54, "resistivity_times_mean_free_path_along_best_axis_1e-16_ohm_m2": 15.3, "resistivity_times_mean_free_path_along_worst_axis_1e-16_ohm_m2": 29.8}, "structure": {"cell": {"a": 8.843, "b": 4.006, "c": 8.402, "beta": 107.69}, "sites": [["Mn", "4i", 0.3327, 0, 0.7835], ["Pd", "4i", -0.0004, 0, 0.67], ["Pd", "4i", 0.3335, 0, 0.1106], ["Au", "2a", 0, 0, 0], ["Au", "4i", 0.3335, 0, 0.4433]], "relaxed_in": "r²SCAN", "starting_structure": "a calculated one from the Alexandria database"}, "ground_state": {"method": "r²SCAN", "program": "dft", "energy_above_hull_meV_per_atom": 17, "magnetic_order": "antiferromagnetic"}, "notes_on_the_results": {"notes": ["The plasma frequency is 4.54 eV at 6° from c, 3.54 at 6° from the normal to the bc plane and 2.98 along b, with a root mean square of 3.75. On their own k-mesh, these sums have 0.26 states per eV and atom at the Fermi level.", "The resistivity times λ is 15.3 × 10⁻¹⁶ Ω m² at 9° from c, 26.2 at 9° from the normal to the bc plane and 29.8 along b, with a harmonic mean of 21.9."]}, "run_times": {"this_property": ["r²SCAN single point with band energies, 15 runs (18 atoms, 300 k-points, spin-polarised): from 47 s (bands at 84 k-points) to 1.7 min (bands at 288 k-points) on 16 vCPUs (AMD EPYC), summing to 21 min.", "BoltzTraP2, band interpolation and Boltzmann transport, 4 runs (18 atoms, 16 bands): from 6 s (84 irreducible k-points) to 15 s (1,437 irreducible k-points) on 4 vCPUs (AMD EPYC), summing to 38 s.", "Together these used 5.5 vCPU-hours."]}}